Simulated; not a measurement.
{"formula": "CrTa2S6", "space_group": "C2/m", "property": "magnetic moments under pressure", "method": {"name": "r²SCAN+rVV10, from cells of slightly less and more volume with the shape and atoms relaxed, at 0 K", "program": "dft", "known_error": "In our tests of r²SCAN on three strongly magnetic metals, the net moment's fall with pressure was within 12% of the measured one in two of them, but three times too small in YFe₂, and in 29 crystals whose d ln m/d ln V was 1 or more, another meta-GGA found no magnetic order in half, and typically differed by a factor of two in the rest."}, "notes": ["Its molecules, chains or layers are only weakly bound to one another, so the modulus, and any slope per GPa, is rough.", "The values leave out spin–orbit coupling.", "The remaining notes are on the crystal's structure and ground state.", "Without a U, r²SCAN+rVV10 can turn an insulating sulfide or selenide with moments into a metal, as r²SCAN did GaV₄S₈ in our tests, though most such metals had no gap in HSE06 either.", "r²SCAN+rVV10 can give a metal moments that are too large, or that the real one lacks, and can choose the wrong order."], "caution": "The crystal's structure or ground state is in some doubt; see the notes after the results.", "values": {"log_moment_slope_with_log_volume": 0.25, "hydrostatic_bulk_modulus_GPa": 33.1}, "structure": {"cell": {"a": 15.433, "b": 3.39, "c": 7.177, "beta": 107.93}, "sites": [["Cr", "2a", 0, 0, 0], ["Ta", "4i", 0.3422, 0, 0.6749], ["S", "4i", 0.1631, 0, 0.0832], ["S", "4i", 0.169, 0, 0.5812], ["S", "4i", 0.5029, 0, 0.7643]], "relaxed_in": "r²SCAN+rVV10", "starting_structure": "a calculated one from the Alexandria database"}, "ground_state": {"method": "r²SCAN+rVV10", "program": "dft", "energy_above_hull_meV_per_atom": 10, "magnetic_order": "ferromagnetic", "kind_of_order_is_decided_in_this_method": false}, "notes_on_the_results": {"notes": ["With 2% less and more volume (steps of 0.02 in ln V), and the shape and atoms relaxed, in the same magnetic order, the pressure changes by +0.74 and −0.58 GPa, which is a bulk modulus of 33.1 GPa. Each 1% of volume changes a by 0.51%, b by 0.12% and c by 0.54%, and the angles too.", "The integral of the spin density's size, which is 0.38 μB per atom, changes by −0.55% when squeezed and by +0.46% when stretched, so d ln m/d ln V is 0.25. The net moment changes by +0.004 and 0.000 μB per formula unit.", "The remaining notes are on the crystal's structure and ground state.", "The magnetic order is undecided, since the lowest states are too close to rank with confidence."]}, "run_times": {"this_property": ["r²SCAN+rVV10 relaxation in a fixed cell, 9 runs (9 atoms, 525 k-points, spin-polarised): from 17 s (3 steps) to 96 s (4 steps) on 16 vCPUs, summing to 4.9 min."]}}